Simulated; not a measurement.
{"formula": "CsAuBr2Cl", "space_group": "I4/mmm", "property": "electric field gradients and quadrupole couplings", "method": {"name": "r²SCAN+rVV10", "program": "dft", "known_error": "These runs use's own PAW data, which differ from the ground state's."}, "notes": ["The gradients are for atoms at rest. Vzz is the tensor's principal value of largest size. A coupling is the size of eQVzz/h, for the isotope's tabulated quadrupole moment Q (Stone, IAEA, INDC(NDS)-0833, 2021). A site's number counts its element's sites in the structure's order.", "Spin–orbit coupling is left out, which can move the gradients at and beside Au. In our tests it moved some heavy elements' by next to nothing, and Bi's in Bi₂Se₃ by over half."], "caution": "The crystal's structure or ground state is in some doubt; see the notes after the results.", "structure": {"cell": {"a": 7.651, "c": 10.895}, "sites": [["Cs", "4d", 0, 0.5, 0.25], ["Au", "2a", 0, 0, 0], ["Au", "2b", 0, 0, 0.5], ["Br", "8h", 0.23, 0.23, 0], ["Cl", "4e", 0, 0, 0.2873]], "relaxed_in": "r²SCAN+rVV10", "starting_structure": "a calculated one, made by putting other elements into a structure from the Materials Project or the Crystallography Open Database and relaxing it with the learned potential PET-OMat"}, "values": {"sites": {"Cs": {"Vzz_1e21_V_per_m2": -0.35, "asymmetry": 0.0, "isotope": "133Cs", "quadrupole_coupling_size_MHz": 0.029, "highest_NQR_line_MHz": 0.006}, "Au1": {"Vzz_1e21_V_per_m2": 3.96, "asymmetry": 0.0, "Vzz_axis": "along c", "isotope": "197Au", "quadrupole_coupling_size_MHz": 52.3, "highest_NQR_line_MHz": 26.2}, "Au2": {"Vzz_1e21_V_per_m2": -32.0, "asymmetry": 0.0, "Vzz_axis": "along c (towards a neighbouring Cl)", "isotope": "197Au", "quadrupole_coupling_size_MHz": 424, "highest_NQR_line_MHz": 212}, "Br": {"Vzz_1e21_V_per_m2": 55.3, "asymmetry": 0.05, "isotope": "79Br", "quadrupole_coupling_size_MHz": 413, "highest_NQR_line_MHz": 206}, "Cl": {"Vzz_1e21_V_per_m2": 19.8, "asymmetry": 0.0, "isotope": "35Cl", "quadrupole_coupling_size_MHz": 39.1, "highest_NQR_line_MHz": 19.6}}}, "ground_state": {"method": "r²SCAN+rVV10", "program": "dft", "energy_above_hull_meV_per_atom": 0, "magnetic_order": "none"}, "notes_on_the_results": {"notes": ["By Löwdin's projections in the DFT code, Au1's d orbitals hold 9.45 electrons, and dxy + dx²−y² − (dxz + dyz)/2 − dz² is −0.41, with z along the axis of Vzz; Au2's d orbitals hold 9.57 electrons, and dxy + dx²−y² − (dxz + dyz)/2 − dz² is +0.24, with z along the axis of Vzz. These counts move charge from anions to cations, so they compare only between sites with like neighbours, and to about 0.03 electron. A positive imbalance makes Vzz more positive, but uneven p orbitals, which aren't counted, often outweigh it.", "The gradient at Au1 and Au2 is less sure than the known error says. Those of linear gold(I) were 11 to 38% too small, and those of square-planar gold(III) up to 1.9 mm/s off, most of all where the measured one is near zero.", "The remaining notes are on the crystal's structure and ground state.", "In r²SCAN+rVV10, a gap as narrow as this crystal's is often half the real one, or less."]}, "run_times": {"this_property": ["r²SCAN+rVV10 single point with electric field gradients (10 atoms, 5×5×5 k-mesh): 22 s on 4 vCPUs (Intel Xeon).", "r²SCAN+rVV10 single point (10 atoms, 5×5×5 k-mesh): 22 s on 4 vCPUs (AMD EPYC).", "Together these used 2.9 vCPU-minutes."]}}